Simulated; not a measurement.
{"material": "A free film of antipolar orthorhombic (Pbca) HfO2 with (011) faces, 5 layers of cations thick, at its crystal's own lattice, bare", "series": ["A free film of antipolar orthorhombic (Pbca) HfO2 with (011) faces, at its crystal's own lattice, bare. What changes is the thickness.", "A free film of HfO2 with faces that come from the fluorite cube's {110}, 5 layers of cations thick, at its crystal's own lattice, bare. What changes is the phase and its face.", "A free film of a compound in the phase antipolar orthorhombic (Pbca) with (011) faces, 5 layers of cations thick, at its crystal's own lattice, bare. What changes is the compound."], "method": "Plane-wave PAW DFT in VASP 6.6.1, with static nuclei and a 600 eV cutoff, on a neutral periodic film of Hf20O40 with 14 Å of vacuum and a dipole correction. It was cut from the crystal's r²SCAN+rVV10 structure (indexed on a cell of 9.976, 5.215 and 5.042 Å at 90.0°, 90.0° and 90.0°), with a face of 7.254 × 9.976 Å at 90.0°. Energies are on a 1×1 k-mesh that is shifted off Γ. Levels are on a 2×2 one with Γ, which can miss a band's edge, and so are HSE06's energies, as differences from r²SCAN+rVV10's. One-shot HSE06 is HSE06's energy and levels on r²SCAN+rVV10's orbitals, without self-consistency. There is no vibrational energy, substrate or electrode. The learned potential PET-MAD, with an electrostatic term of ours, relaxed 1404 arrangements of a face on 4 cuts of the crystal, with the inside held, and then 63 whole films. It also relaxed 24 starts made from the forms that like films take at another thickness or strain, in a smaller cell or in a like compound. With steps from PET-MAD, r²SCAN+rVV10 relaxed 11 structures, and this is the lowest that keeps the phase. The others ended +0.60, +1.08, +1.26, +1.40, +1.40, +1.72, +1.90, +1.91, +2.14 and +2.14 eV from it. No larger cell was searched, and no other phase unless this film or a like one fell into it. Every atom was free, with no symmetry. The other functionals' values are single points on that structure and on its crystal's. By our own marks, a film keeps its phase if at most a twentieth of its middle layers' bonds break, as few are new, and as vectors they lie within 0.35 Å of the crystal's on average. A bond that moves by over 1.2 Å counts as broken.", "known_errors": ["r²SCAN+rVV10's bare surface energies, as means over Wulff shapes, against 17 measured on oxides, nearly all by calorimetry on powders: 28% off on average (our mark is 25%), and 7 are too large in size; the changes between them are 79% off (mark 50%), and 37 of 49 go the right way. This missed our marks. The measurements disagree too: monoclinic ZrO2 has 3.45 J/m² by its heat of solution (Radha et al., 2009), and 1.93 by that of adsorbing water (Drazin and Castro, 2015).", "r²SCAN+rVV10's shifts of the outer atoms, against 18 from diffraction on TiO2, Al2O3, MgO and ZnO: 64% off on average (our mark is 40%), and 12 are too large in size; 16 of 18 have the right sign. This missed our marks.", "The crystals' ionisation energies in HSE06, one-shot or self-consistent, against 9 from photoemission on oxides and GaN: 7% off on average (our mark is 10%), and 3 are too large in size; the changes between them are 71% off (mark 50%), and 24 of 27 go the right way. This missed our marks.", "A search with twice the effort, from another seed, found a lower form, by over 0.02 J/m², in 0 of 40 bare films that keep their phase. The largest gain was 0.00 J/m², or 0% of their mean surface energy.", "The records give the forms so found, but a film with no such start may have missed as much.", "In PBEsol, Quantum ESPRESSO's energies for each area differ from VASP's by 1.1% on average, in 82 of our bare films.", "On average over the 348 of our bare HfO2 films that had both, one-shot HSE06 differs from self-consistent HSE06 by 0.3% in the energy for each area, +0.05 eV (+0.6%) in the ionisation energy and +0.13 eV (+2.5%) in the gap.", "Another code, our DFT code, with its own PAW files, puts the polar, antipolar and tetragonal crystals' r²SCAN+rVV10 energies over the monoclinic's within 2.1 meV per cation of VASP's, and within 3.5%."], "doubts": ["It was cut through a plane of cations, which left at least one face grooved or stepped, with its outer plane only partly filled. Its layers here are equal groups of cations in order of their heights as cut, and one may span two planes."], "thickness_at_the_crystal's_density_nm": 0.91, "r²SCAN+rVV10_phase": "Of the 70 bonds that its middle has as cut, it has broken 0, and it has made 0 new. As vectors they lie 0.14 Å from the crystal's. The coordination there is 6.8. So it keeps its phase.", "energies": {"about": "The film's energy over that of its crystal, for the area of its two faces, so it's their mean.", "surface_energy_J_per_m2": {"r²SCAN+rVV10": 1.992, "r²SCAN": 1.709, "PBEsol": 1.595, "LDA": 1.858, "one-shot HSE06": 1.54, "spread_as_percent_of_the_main_value": 23}, "the_compound's_usual_phase": "monoclinic (P2₁/c)", "the_film's_energy_over_that_phase's_crystal_meV_per_cation": {"r²SCAN+rVV10": 923.6, "r²SCAN": 816.0, "PBEsol": 762.8, "LDA": 868.1, "one-shot HSE06": 752.4}, "its_own_crystal's_part_of_that_meV_per_cation": {"r²SCAN+rVV10": 24.0, "r²SCAN": 44.1, "PBEsol": 42.3, "LDA": 28.9, "one-shot HSE06": 56.9}}, "r²SCAN+rVV10_stress": {"about": "The film's stress beyond its crystal's, as the mean of its two faces. It's positive where a face would shrink, and x is along the cell's first axis.", "surface_stress_N_per_m": {"xx": 3.19, "yy": 0.33, "xy": 0.09}}, "levels_eV": {"the_top's_vacuum_over_the_bottom's": {"r²SCAN+rVV10": 0.0, "r²SCAN": 0.0, "PBEsol": 0.0, "LDA": 0.0}, "about_the_edges": "Against the vacuum beside each face. The film's own edges are its last filled and first empty levels, wherever in the film they lie. The crystal's edges are those of the bulk, placed by the mean potential at the middle layers' cations, so they leave out surface states and confinement.", "the_film's_own_edges": {"r²SCAN+rVV10": {"top": {"ionisation_energy": 6.77, "electron_affinity": 2.66}, "bottom": {"ionisation_energy": 6.77, "electron_affinity": 2.66}, "gap": 4.11}, "one-shot HSE06": {"top": {"ionisation_energy": 7.53, "electron_affinity": 2.2}, "bottom": {"ionisation_energy": 7.53, "electron_affinity": 2.2}, "gap": 5.34}}, "the_crystal's_edges": {"r²SCAN+rVV10": {"top": {"ionisation_energy": 7.25, "electron_affinity": 2.43}, "bottom": {"ionisation_energy": 7.25, "electron_affinity": 2.43}, "gap": 4.82}, "one-shot HSE06": {"top": {"ionisation_energy": 8.0, "electron_affinity": 1.94}, "bottom": {"ionisation_energy": 8.0, "electron_affinity": 1.95}, "gap": 6.06}}}, "r²SCAN+rVV10_structure": {"about": "Coordinations are Hoppe's effective ones, with their weighted bond lengths. An anion's charge is Bader's, with its hydrogens'. A face's anions are those down to 1.2 Å under its outer layer of cations.", "space_group_within_0.05_A": "P-1", "its_cut_leaves_two_like_faces": true, "the_crystal": {"coordination": 6.9, "bond_A": 2.132, "bader_charge_e": 2.66, "anions": ["8 O on 3 cations at 2.10 Å, -1.33 e", "8 O on 4 cations at 2.17 Å, -1.34 e"]}, "layers_of_cations_from_the_top": {"coordination": [5.1, 6.3, 6.8, 6.3, 5.1], "bond_A": [2.071, 2.109, 2.125, 2.109, 2.071], "bader_charge_e": [2.6, 2.63, 2.65, 2.63, 2.6]}, "each_face's_anions_and_any_foreign_ones_inside": {"top": ["4 O on 2 cations at 1.99 Å, -1.26 e", "5 O on 3 cations at 2.13 Å, -1.32 e", "2 O on 4 cations at 2.16 Å, -1.33 e"], "bottom": ["4 O on 2 cations at 1.99 Å, -1.26 e", "5 O on 3 cations at 2.13 Å, -1.32 e", "2 O on 4 cations at 2.16 Å, -1.33 e"]}, "cell_A": [[7.254, 0.0, 0.0], [0.0, 9.976, 0.0], [0.0, 0.0, 24.8]], "fractional_positions": {"O": "0.5108 0.3532 0.7177; 0.9982 0.4931 0.6841; 0.8885 0.2135 0.6832; 0.4054 0.5843 0.6768; 0.2536 0.2239 0.6467; 0.7305 0.5246 0.6141; 0.7160 0.0344 0.6098; 0.6099 0.2942 0.6098; 0.2179 0.9944 0.6097; 0.8811 0.7891 0.6074; 0.2348 0.4700 0.6043; 0.2358 0.7196 0.5797; 0.9772 0.2881 0.5724; 0.5987 0.7156 0.5388; 0.4732 0.9749 0.5380; 0.9736 0.0283 0.5374; 0.9605 0.5230 0.5362; 0.3582 0.2126 0.5339; 0.4705 0.4757 0.5328; 0.9727 0.7902 0.5013; 0.7135 0.2102 0.4987; 0.2157 0.5246 0.4672; 0.3280 0.7878 0.4661; 0.7256 0.4774 0.4638; 0.7125 0.9721 0.4626; 0.2130 0.0255 0.4620; 0.0874 0.2847 0.4613; 0.7090 0.7123 0.4276; 0.4503 0.2807 0.4203; 0.4513 0.5303 0.3957; 0.8049 0.2112 0.3927; 0.4682 0.0060 0.3904; 0.0764 0.7061 0.3903; 0.9702 0.9659 0.3902; 0.9556 0.4757 0.3859; 0.4326 0.7765 0.3533; 0.2806 0.4160 0.3233; 0.7978 0.7868 0.3169; 0.6879 0.5072 0.3159; 0.1753 0.6470 0.2823", "Hf": "0.2674 0.4075 0.6826; 0.7384 0.3734 0.6765; 0.9918 0.1217 0.6180; 0.9936 0.6127 0.6117; 0.4527 0.1196 0.6013; 0.4585 0.6068 0.6001; 0.7479 0.8928 0.5471; 0.7372 0.3787 0.5413; 0.1988 0.8938 0.5354; 0.1990 0.3766 0.5294; 0.4871 0.6237 0.4706; 0.4874 0.1065 0.4646; 0.9489 0.6216 0.4587; 0.9383 0.1075 0.4529; 0.2275 0.3935 0.4000; 0.2335 0.8807 0.3987; 0.6925 0.3876 0.3883; 0.6944 0.8787 0.3821; 0.9478 0.6268 0.3235; 0.4187 0.5929 0.3174"}}, "run_times": ["a crystal's r²SCAN+rVV10 relaxation in VASP, with steps from PET-MAD, 3 runs (12 to 24 atoms): 415 to 482 s each on 16 vCPUs (AMD EPYC).", "a search of the faces with the learned potential PET-MAD, 5 runs (60 atoms): 370 to 694 s each on 16 vCPUs (AMD EPYC, Intel Xeon).", "a film's r²SCAN+rVV10 relaxation in VASP, with steps from PET-MAD, 12 runs (60 atoms): 362 to 2,139 s each on 16 vCPUs (AMD EPYC, Intel Xeon).", "relaxations with the learned potential PET-MAD, 4 runs (60 atoms): 39 to 98 s each on 8 vCPUs (AMD EPYC, Intel Xeon).", "a film's single points in VASP, in r²SCAN+rVV10, r²SCAN, PBEsol and the LDA, with Bader's charges by critic2 (60 atoms): 931 s on 16 vCPUs (Intel Xeon).", "a film's one-shot HSE06 single point in VASP, after one in r²SCAN+rVV10 (60 atoms): 731 s on 32 vCPUs (Intel Xeon).", "a crystal's single points in VASP, in r²SCAN+rVV10, r²SCAN, PBEsol and the LDA, with Bader's charges by critic2 (24 atoms): 398 s on 8 vCPUs (AMD EPYC).", "a crystal's one-shot HSE06 single point in VASP, after one in r²SCAN+rVV10, 2 runs (24 atoms): 238 to 524 s each on 16 vCPUs (AMD EPYC, Intel Xeon).", "a crystal's single points in VASP, in r²SCAN+rVV10, r²SCAN, PBEsol and the LDA, with Bader's charges by critic2, 2 runs (12 to 24 atoms): 176 to 325 s each on 16 vCPUs (AMD EPYC).", "a crystal's one-shot HSE06 single point in VASP, after one in r²SCAN+rVV10 (12 atoms): 135 s on 8 vCPUs (AMD EPYC).", "a crystal's r²SCAN+rVV10 relaxation in VASP, with steps from PET-MAD, 6 runs (12 atoms): 264 to 519 s each on 8 vCPUs (AMD EPYC)."]}